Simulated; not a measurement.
{"formula": "CaZnSi", "space_group": "P6_3/mmc", "property": "electric field gradients and quadrupole couplings", "method": {"name": "r²SCAN", "program": "dft", "known_error": "In our tests on 74 crystals, 83 quadrupole couplings of various elements lay typically 10% from the measured ones, and within 25% four times in five, though small ones can be far off."}, "notes": ["The gradients are for atoms at rest. Vzz is the tensor's principal value of largest size. A coupling is the size of eQVzz/h, for the isotope's tabulated quadrupole moment Q (Stone, IAEA, INDC(NDS)-0833, 2021). A site's number counts its element's sites in the structure's order.", "The remaining notes are on the crystal's structure and ground state.", "A crystal with this formula and space group has been made, but this one began from another, predicted structure, and needn't have the same arrangement of atoms."], "caution": "Some of these results are doubtful; see the notes after them.", "structure": {"cell": {"a": 4.156, "c": 17.065}, "sites": [["Ca", "2a", 0, 0, 0], ["Ca", "2b", 0, 0, 0.25], ["Zn", "4f", "1/3", "2/3", 0.1251], ["Si", "4f", "1/3", "2/3", 0.6232]], "relaxed_in": "r²SCAN", "starting_structure": "a calculated one from the Alexandria database"}, "values": {"sites": {"Ca1": {"Vzz_1e21_V_per_m2": -0.08, "asymmetry": 0.0, "isotope": "43Ca", "quadrupole_coupling_size_MHz": 0.076, "highest_NQR_line_MHz": 0.016}, "Ca2": {"Vzz_1e21_V_per_m2": -0.7, "asymmetry": 0.0, "isotope": "43Ca", "quadrupole_coupling_size_MHz": 0.691, "highest_NQR_line_MHz": 0.148}, "Zn": {"Vzz_1e21_V_per_m2": 10.3, "asymmetry": 0.0, "Vzz_axis": "along c", "isotope": "67Zn", "quadrupole_coupling_size_MHz": 30.5, "highest_NQR_line_MHz": 9.14}, "Si": {"Vzz_1e21_V_per_m2": null}}}, "ground_state": {"method": "r²SCAN", "program": "dft", "energy_above_hull_meV_per_atom": 23, "magnetic_order": "none"}, "notes_on_the_results": {"notes": ["In 10²¹ V/m², Vzz comes out as +0.1 (asymmetry 0.00) at Si. That isn't given as a value, since it changes much with the k-points.", "At Ca1 and Ca2, a coarser mesh of k-points may change the gradient by up to a quarter, or by 0.04 × 10²¹ V/m² where it is small.", "The remaining notes are on the crystal's structure and ground state.", "The crystal lies 23 meV per atom above another structure of this formula, one from the Materials Project in space group P6_3/mmc too but with its atoms arranged differently."]}, "run_times": {"this_property": ["r²SCAN single point with electric field gradients (12 atoms, 900 k-points): 19 s on 16 vCPUs (Intel Xeon).", "r²SCAN single point with electric field gradients (12 atoms, 432 k-points): 23 s on 4 vCPUs (Intel Xeon).", "Together these used 6.6 vCPU-minutes."]}}